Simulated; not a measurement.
{"formula": "ZrTe2S6", "space_group": "C2/m", "property": "band gap", "method": {"name": "HSE06, without phonons or spin–orbit coupling, but for the values that name the coupling", "program": "dft", "known_error": "In our tests on 150 semiconductors to which it gave 1 to 4 eV, HSE06 missed the measured gap by 0.3 eV on average, and was up to about 1 eV too narrow in ionic ones."}, "notes": ["HSE06's band edges were sought on its k-mesh, at points where the ground state's bands lie at or near their edges, and where its own levels pointed to a narrower gap. So a place that symmetry doesn't fix is usually taken from those bands, and is only rough.", "The change that spin–orbit coupling makes to the gap is from HSE06 made self-consistent with it.", "In our tests on 16 gaps under 4 eV, HSE06 with the coupling was 0.2 eV narrower than measured on average, and it can be 1 eV narrower in an ionic crystal.", "Coordinates of k are in the reciprocal axes of the conventional cell."], "values": {"band_gap_eV": 1.44, "gap_type": "indirect", "valence_top_at": "zone-boundary point k = (0, 0, 0.5)", "conduction_bottom_at": "near k = (0.42, 0, −0.22)", "least_direct_gap_eV": 1.53, "least_direct_gap_at": "zone-boundary point k = (0, 0, 0.5)", "band_gap_with_spin_orbit_eV": 1.36, "least_direct_gap_with_spin_orbit_eV": 1.39}, "structure": {"cell": {"a": 12.099, "b": 3.748, "c": 10.623, "beta": 113.85}, "sites": [["Zr", "2a", 0, 0, 0], ["Te", "4i", 0.3335, 0, 0.669], ["S", "4i", -0.0046, 0, 0.24], ["S", "4i", 0.336, 0, 0.4157], ["S", "4i", 0.3385, 0, 0.9173]], "relaxed_in": "r²SCAN+rVV10", "starting_structure": "a calculated one from the Alexandria database"}, "ground_state": {"method": "r²SCAN+rVV10", "program": "dft", "energy_above_hull_meV_per_atom": 103, "band_gap_eV": 1.12, "band_gap_with_spin_orbit_eV": 1.05, "magnetic_order": "none"}, "run_times": {"this_property": ["HSE06 single point with band energies, 2 runs (9 atoms): 10 s (25 k-points, bands at 2 k-points) and 20 s (100 k-points, bands at 6 k-points) on 16 vCPUs (AMD EPYC).", "HSE06+SOC single point with band energies (9 atoms, 25 k-points, bands at 2 k-points): 50 s on 16 vCPUs (AMD EPYC).", "Together these used 21 vCPU-minutes."]}}